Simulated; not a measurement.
{"formula": "NbW2MoS8", "space_group": "Pmm2", "property": "Bader charges", "method": {"name": "r²SCAN+rVV10, with Bader's analysis of the density", "program": "our DFT code", "known_error": "In our tests on over 100 crystals, our DFT code's and VASP's mean charges of an element differed by 0.01 e in the median, and by about 0.3 e at most, in perchlorates, where our DFT code's match a calculation with all the electrons."}, "notes": ["Sites are numbered by element in the order of the structure's list, and are given only where an element's atoms differ by 0.05 e or more.", "A Bader charge is not an oxidation state: in a salt it's usually smaller, and in an alloy it also counts how the atoms share the space.", "Our own script averages the atoms' charges, and gives any maximum of the density on a bond between two like atoms of a non-metal or metalloid to those atoms.", "Electrons between the atoms, as in an electride, count as an atom's unless the density has a maximum there.", "The values leave out spin–orbit coupling."], "values": {"mean_charges_e": {"Nb": 1.7, "W": 1.47, "Mo": 1.31, "S": -0.74}, "charges_of_unlike_sites_e": {"W1": 1.44, "W2": 1.5, "S1": -0.78, "S2": -0.7, "S3": -0.82, "S4": -0.68}, "mean_basin_volumes_Å3": {"Nb": 11.8, "W": 13.0, "Mo": 12.6, "S": 21.3}}, "structure": {"cell": {"a": 3.216, "b": 12.308, "c": 5.577}, "sites": [["Nb", "1a", 0, 0, 0], ["W", "1c", 0.5, 0, 0.4903], ["W", "1d", 0.5, 0.5, 0.1624], ["Mo", "1b", 0, 0.5, 0.6599], ["S", "2g", 0, 0.1253, 0.6564], ["S", "2g", 0, 0.3749, 0.9952], ["S", "2h", 0.5, 0.1286, 0.1663], ["S", "2h", 0.5, 0.3746, 0.4935]], "relaxed_in": "r²SCAN+rVV10", "starting_structure": "a calculated one, made by putting other elements into a structure from the Materials Project or the Crystallography Open Database and relaxing it with the learned potential PET-OMat"}, "ground_state": {"method": "r²SCAN+rVV10", "program": "our DFT code", "energy_above_hull_meV_per_atom": 10, "magnetic_order": "none"}, "notes_on_the_results": {"notes": ["The remaining notes are on the crystal's structure and ground state.", "The ground state's Fermi level lies about 0.9 eV below a gap of about 0.3 eV, with 1 hole between them for every 12 atoms."]}, "run_times": {"this_property": ["Our DFT code, r²SCAN+rVV10 single point with Bader charges (12 atoms, 396 k-points): 23 s on 16 vCPUs (AMD EPYC)."]}}